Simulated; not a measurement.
{"formula": "BaPtCl6", "space_group": "R-3m", "property": "refractive index and optical absorption", "method": {"name": "r²SCAN+rVV10 by independent particles, moved to HSE06's gap, without excitons, local fields, phonons or spin–orbit coupling", "program": "dft", "known_error": "In our tests on 54 crystals with direct gaps over 1.2 eV, it missed the refractive index measured below the gap by 3% on average, while Abbe numbers were about a quarter too high, and absorption near the edge was often only half the measured."}, "notes": ["If p, d or f levels of Pt form a band edge, spin–orbit coupling mixes them, which can brighten a weak or forbidden transition, though not one that parity forbids, and can shrink the spread between polarisations.", "If this gap lies between the filled and the empty d levels of Pt, excitations within that shell can absorb light far below it.", "The onsets share the error of HSE06's gap. We have no test on such crystals, and in our tests on nine compounds of Pd, Pt or Ir without moments, none an oxide, fluoride or chloride, HSE06 missed the measured gap by 0.3 eV on average, either way.", "The remaining notes are on the crystal's structure and ground state.", "In our tests on compounds of Rh, Ir, Pd, Pt or Au with oxygen or a halogen, the gap in r²SCAN+rVV10 was typically 30 to 50% narrower than HSE06's, which may itself be too wide."], "caution": "The crystal's structure or ground state is in some doubt; see the notes after the results.", "structure": {"cell": {"a": 9.331, "c": 8.047}, "sites": [["Ba", "3a", 0, 0, 0], ["Pt", "3b", 0, 0, 0.5], ["Cl", "18h", 0.1157, 0.8843, 0.672]], "relaxed_in": "r²SCAN+rVV10", "starting_structure": "a calculated one, made by putting other elements into a structure from the Materials Project or the Crystallography Open Database and relaxing it with the learned potential PET-OMat"}, "values": {"refractive_index_at_long_wavelengths": 2.12, "electronic_permittivity": 4.52, "refractive_index_at_589_nm": 2.25, "refractive_index_at_589_nm_by_polarisation": {"across c": 2.2, "along c": 2.35}, "birefringence_at_long_wavelengths": 0.12, "birefringence_at_589_nm": 0.146, "abbe_number": null, "onset_of_direct_absorption_at_1_per_μm_eV": 2.94, "onset_above_band_gap_eV": 0.22, "onset_of_direct_absorption_at_10_per_μm_eV": 3.48, "direct_absorption_at_589_nm_per_μm": 0, "efficiency_of_an_ideal_solar_cell_0.5_μm_thick_by_direct_absorption_percent": 4.8}, "ground_state": {"method": "r²SCAN+rVV10", "program": "dft", "energy_above_hull_meV_per_atom": 38, "magnetic_order": "none"}, "notes_on_the_results": {"notes": ["Every transition is moved up by 0.98 eV, which makes the least direct gap 2.72 eV, as in HSE06. That is also its band gap.", "The transition across r²SCAN+rVV10's least direct gap, at Γ, is forbidden or nearly so: its Kane energy 2|p|²/m is under 0.01 eV. The first transition at that point whose mean Kane energy is 1 eV or more lies 0.68 eV higher.", "Some polarisation reaches 1 per μm at 2.90 eV, and at 3.00 eV all of them do, a spread of 0.11 eV. By axis, it is first reached at 3.00 eV across c and 2.90 eV along c.", "Up to 10 eV, the mean ε₂, smoothed by 0.1 eV, has peaks of 6.2 at 4.1 eV, 4.1 at 5.7 eV and 3.5 at 8.8 eV.", "The mean index rises by 0.1216 from 656 to 486 nm, for an Abbe number of 10.3, which doesn't count, since the crystal absorbs at or near those wavelengths.", "Sunlight (AM1.5G) offers 3.8 mA/cm² above the band gap of 2.72 eV, of which a film 500 nm thick on a mirror, with no reflection at its front, absorbs 2.2. With only the radiative loss of a perfect absorber with that gap, a film's efficiency would be 4.8%.", "The remaining notes are on the crystal's structure and ground state.", "The crystal's strongest bonds, judged by their lengths, formed chains before its relaxation, and now form a three-dimensional network.", "The crystal lies 38 meV per atom above another structure of this formula, one built by analogy with a form of SrPtCl₆, in space group C2/c."]}, "run_times": {"this_property": ["HSE06 single point with band energies (8 atoms, 54 k-points, bands at 2 k-points): 12 s on 16 vCPUs (AMD EPYC).", "r²SCAN+rVV10 single point with independent-particle optics (8 atoms, 100 k-points, 83 bands, k·p interpolation between the k-points): 33 s on 4 vCPUs (Intel Xeon).", "r²SCAN+rVV10 single point with independent-particle optics (8 atoms, 100 k-points, 1 k-point for the optics, 25 empty bands): 19 s on 4 vCPUs (Intel Xeon).", "Together these used 6.7 vCPU-minutes."]}}